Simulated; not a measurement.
{"formula": "Si2SeS3", "space_group": "Cm", "property": "point defect", "of": {"defect": "interstitial H"}, "method": {"name": "HSE06 supercell at one k-point, with the atoms held where r²SCAN+rVV10 left them after a search in PBEsol, and corrected for its size", "program": "VASP 6.6.1, with our DFT code for the band gap and the permittivities, and pydefect 0.10.1 for the correction", "known_error": "Hydrogen's levels were 0.09 eV from measured ones on average in eight semiconductors, though in wide gaps it came out deep where a shallow state is also seen."}, "notes": ["Charges from +1 to −1 were calculated, in a supercell of 48 atoms whose images lie 11.2 Å apart. There, at one mean-value k-point, away from Γ, VASP relaxed twelve defect structures with PBEsol, and then, with r²SCAN+rVV10, the best at each charge that the defect held. A relaxation stops, often at its first step in the second functional, once it is predicted to gain under 4 meV more in the first or 8 meV in the second, and that gain is counted. One that runs out of steps may have up to 50 meV left. The size correction (after Kumagai and Oba) uses a static permittivity of 3.7 to 8.0 by axis.", "Only its likeliest places were calculated, so a lower one may have been missed. Only the nearest neighbours are listed, so longer bonds may be left out.", "The remaining notes are on the crystal's structure and ground state.", "The gap in r²SCAN+rVV10 is typically 20 to 30% too narrow, by our tests."], "caution": "Some of these results are doubtful; see the notes after them.", "values": {"host_band_gap_eV": 3.49, "stable_charges": [1, -1], "transition_levels": [{"charges": "+1/-1", "above_valence_band_eV": 2.06, "below_conduction_band_eV": 1.43}]}, "structure": {"cell": {"a": 11.173, "b": 5.597, "c": 5.618, "beta": 119.97}, "sites": [["Si", "4b", 0, 0.2472, 0], ["Se", "2a", 0.3722, 0, 0.6461], ["S", "2a", 0.1181, 0, 0.9115], ["S", "2a", 0.6164, 0, 0.3186], ["S", "2a", 0.8865, 0, 0.1012]], "relaxed_in": "r²SCAN+rVV10", "starting_structure": "a calculated one from the Open Quantum Materials Database"}, "ground_state": {"method": "r²SCAN+rVV10", "program": "our DFT code", "energy_above_hull_meV_per_atom": 13, "magnetic_order": "none"}, "notes_on_the_results": {"notes": ["VASP then ran HSE06 on three of the defect's structures and on the perfect cell, with the atoms held. Those are the states that were stable in r²SCAN or might become so, and the hybrid hasn't tested any other charge. The valence-band top is the perfect cell's highest level, moved by r²SCAN's step from its k-point to the true top, and the gap of 3.5 eV is HSE06's by our DFT code.", "As the Fermi level rises through the gap, the defect's charge goes from +1 to −1. (+1/−1) lies 2.06 eV above the valence-band top and 1.43 eV below the conduction-band bottom. It takes more than one electron at once (negative U), and there the charge 0 lies 0.49 eV higher.", "Counting from the valence-band top, the study from r²SCAN+rVV10's energies, in the same gap, has (+1/−1) at 1.98 eV.", "At a charge of +1, it has 1 S at 1.41 Å. At a charge of −1, it has 1 Si at 1.48 Å, and one Si atom has moved 0.7 Å towards it.", "At a charge of −1 at least one starting structure didn't settle, or rearranged the whole cell, and is left out.", "HSE06 often makes so wide a gap too narrow, by a few tenths of an eV or, in the widest, by over 2 eV, so levels may lie further from one edge or both than is given, and one just inside the true gap may be missed."]}, "run_times": {"this_property": ["Our DFT code, r²SCAN single point, 2 runs (6 atoms): 8 s (4×4×4 k-mesh) and 14 s (245 k-points) on 4 vCPUs (AMD EPYC).", "Our DFT code, r²SCAN single point with band energies, 4 runs (6 atoms): from 8 s (4×4×4 k-mesh, bands at 10 k-points) to 18 s (4×4×4 k-mesh, bands at 132 k-points) on 4 vCPUs (AMD EPYC), summing to 46 s.", "Our DFT code, HSE06 single point with band energies (6 atoms, 4×4×4 k-mesh, bands at 2 k-points): 34 s on 16 vCPUs (AMD EPYC).", "Our DFT code, r²SCAN DFPT Γ-point phonons, permittivity and Born charges with their ground state (6 atoms, 4×4×4 k-mesh, further k-points of its own for the field's response): 16 s on 16 vCPUs (AMD EPYC).", "pydefect, finite-size charge corrections, 14 runs: 2 to 3 s each on 4 vCPUs, summing to 33 s.", "Its runs, timed or not, include those on the perfect crystal, and the semilocal search for the defect's structures."]}}